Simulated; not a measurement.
{"formula": "Ca2YTcO6", "space_group": "P2_1/c", "property": "band gap", "method": {"name": "HSE06, without phonons or spin–orbit coupling", "program": "dft", "known_error": "In our one test on a magnet of a 4d or 5d metal HSE06's gap was about 2 eV wider than the measured one, and in 44 magnetic insulators of 3d metals it missed by 0.7 eV on average."}, "notes": ["The least direct gap is taken within one spin.", "HSE06's band edges were sought on its k-mesh, at points where the ground state's bands lie at or near their edges, and where its own levels pointed to a narrower gap. So a place that symmetry doesn't fix is usually taken from those bands, and is only rough.", "Coordinates of k are in the reciprocal axes of the conventional cell.", "The remaining notes are on the crystal's structure and ground state.", "r²SCAN can choose the wrong magnetic order, or give one to a crystal that really has none."], "caution": "Some of these results are doubtful; see the notes after them.", "values": {"band_gap_eV": 1.38, "gap_type": "indirect", "valence_top_at": "zone-boundary point k = (0.5, 0.5, 0)", "conduction_bottom_at": "Γ", "least_direct_gap_eV": 1.49, "least_direct_gap_at": "near k = (0.5, 0.44, 0)"}, "structure": {"cell": {"a": 5.562, "b": 5.778, "c": 9.705, "beta": 124.91}, "sites": [["Ca", "4e", 0.2669, 0.0561, 0.7474], ["Y", "2a", 0, 0, 0], ["Tc", "2d", 0.5, 0, 0.5], ["O", "4e", 0.1595, 0.0417, 0.2692], ["O", "4e", 0.2717, 0.6898, 0.0584], ["O", "4e", 0.3849, 0.2207, 0.0627]], "relaxed_in": "r²SCAN", "starting_structure": "a calculated one from the Alexandria database"}, "ground_state": {"method": "r²SCAN", "program": "dft", "energy_above_hull_meV_per_atom": 25, "band_gap_eV": 0.1, "magnetic_order": "ferromagnetic"}, "notes_on_the_results": {"notes": ["Both edges belong to the majority spin.", "HSE06 can hold up moments and open a false gap in a compound of a 4d or 5d metal that is really a metal, as many ruthenates and molybdates are."]}, "run_times": {"this_property": ["HSE06 single point with band energies (20 atoms, 36 k-points, bands at 12 k-points, spin-polarised): 91 s on 16 vCPUs (Intel Xeon)."]}}